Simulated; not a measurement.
{"formula": "CrAu6Zn", "space_group": "P4/mmm", "property": "orbital make-up of the electronic states", "method": {"name": "r²SCAN, with Löwdin's projections of the states", "program": "our DFT code", "known_error": "In our tests on 61 crystals, our DFT code and VASP agreed within 0.05 eV on a centre and 1 point on a share nine times in ten, but another choice of orbitals often changes a share by 10 to 60% of itself, and typically moves a centre by 0.1 eV, or by 0.3 for an early metal's d and 0.7 for a metal's p."}, "notes": ["Our DFT code projects the states on free atoms' orbitals, made orthogonal by Löwdin's method, and our own script averages over energy, so counts and shares are approximate.", "A shell's centre is the mean energy of the middle 80% of its filled states, over all its element's atoms, and its marks are the means around their 10% and 90% points. Its count includes its share of the bonds, so a formally empty shell has one too.", "In our tests against measurement (in arXiv:1505.05245 and arXiv:2007.11150), r²SCAN put the d states of Zn and Cd 1.6 to 3.2 eV too high.", "Energies are from the Fermi level, and states are counted down to −12 eV, or −17 for Cr 3d and Zn 3d. A shell may have gaps between its marks, so its centre is a mean and needn't be a level. Weight in a distant band can pull a mark far out, and the centre too.", "Densities of states are of both spins, and are converged to about 5%, except beside narrow peaks and in dips. Those at the Fermi level are averaged over about 0.1 eV, so beside a steep edge they take in its tail.", "These states are calculated without spin–orbit coupling, which would split Au 5d.", "The remaining notes are on the crystal's structure and ground state.", "r²SCAN puts the magnetic metals Cr, Fe and Co too low in energy beside many of their compounds, so one that has been made can seem unstable, most of all where that element is among its competing phases.", "r²SCAN can give a metal moments that are too large, or that the real one lacks, and can choose the wrong order."], "caution": "Some of these results are doubtful; see the notes after them.", "values": {"filled_shells": {"Cr 3d": {"electrons_per_atom": 5.0, "centre_eV": -1.44, "lower_mark_eV": -4.8, "upper_mark_eV": -0.6}, "Au 5d": {"electrons_per_atom": 9.7, "centre_eV": -4.7, "lower_mark_eV": -6.5, "upper_mark_eV": -2.8}, "Zn 3d": {"electrons_per_atom": 10.0, "centre_eV": -7.82, "lower_mark_eV": -8.0, "upper_mark_eV": -6.8}}, "states_at_the_fermi_level_per_eV_per_atom": 0.34, "mean_states_per_eV_per_atom_in_ranges_from_the_fermi_level": {"−1.5 to 0 eV": 0.56, "−0.3 to 0 eV": 0.36, "0 to 0.3 eV": 0.3, "0 to 1.5 eV": 0.3}, "shares_at_the_fermi_level_percent": {"Au 5d": 23, "Cr 3d": 15, "the rest": 62}, "states_at_the_fermi_level_per_eV_per_atom_of_its_element": {"Cr 3d": 0.4, "Au 5d": 0.1, "Zn 3d": 0.003}}, "structure": {"cell": {"a": 4.052, "c": 8.213}, "sites": [["Cr", "1a", 0, 0, 0], ["Au", "1c", 0.5, 0.5, 0], ["Au", "1d", 0.5, 0.5, 0.5], ["Au", "4i", 0, 0.5, 0.2517], ["Zn", "1b", 0, 0, 0.5]], "relaxed_in": "r²SCAN", "starting_structure": "a calculated one from the Alexandria database"}, "ground_state": {"method": "r²SCAN", "program": "our DFT code", "energy_above_hull_meV_per_atom": 35, "magnetic_order": "antiferromagnetic"}, "notes_on_the_results": {"notes": ["Within 1.5 eV of the Fermi level the density of states, per eV and atom and averaged over about 0.1 eV, is highest (1.23) at −0.80 eV. It stays above half of that from −1.13 to −0.63 eV. Within 1.5 eV of the Fermi level it is lowest (0.17) at −1.45 eV.", "The rest of the states lies in shells that aren't named, such as most elements' outer s, or in no orbital, as between the atoms. At the Fermi level it is so large that the named shells are a poor description. Most metals' empty p shells aren't projected on, so their neighbours' counts and shares take in part of that weight."]}, "run_times": {"this_property": ["Our DFT code, r²SCAN single point with density of states (16 atoms, 243 k-points, 1,024-point k-mesh for the density of states, spin-polarised): 71 s on 16 vCPUs (AMD EPYC)."]}}